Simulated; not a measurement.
{"formula": "La3SiN4F", "space_group": "Pnma", "property": "Seebeck coefficient against doping and temperature", "of": {"carriers": "electrons"}, "method": {"name": "Boltzmann equation at a constant relaxation time, on HSE06's bands with spin–orbit coupling, as our own script fitted them to its levels and r²SCAN's", "program": "The DFT code and BoltzTraP2 26.3.1", "known_error": "In our only tests with gaps over 1 eV in r²SCAN, on three oxides and TiCoSb, whose gaps reach 2.2 eV, it fell short of all 14 measured coefficients, typically by a third. Our checks add no k-points between the lines that a note describes, so a value can occasionally be off by several times what they show, above all where many bands cross near an edge, as in a supercell."}, "notes": ["Each mass is that of one parabolic band with as many electrons and the same conductivity or Seebeck coefficient.", "The values without an axis are for grains of all orientations side by side.", "While one sign of carrier conducts, the coefficient depends on how the relaxation time changes with energy, and not on its length. The second set of values has scattering in proportion to the density of states, which in doped crystals missed measurements by more, nearly always falling short, and sometimes had the wrong sign.", "The highest power factor is sought among the dopings of 10¹⁷ to 10²¹ per cm³ that give the coefficient the carriers' own sign, and leave the Fermi level within 0.5 eV of the gap.", "Doping only moves the Fermi level in the static crystal's bands, which is crude at 10²¹ per cm³. Phonon drag and polarons are left out, and whether the crystal can be so doped or so heated isn't calculated.", "The remaining notes are on the crystal's structure and ground state.", "The gap in r²SCAN is typically 20 to 30% too narrow, by our tests."], "values": {"net_doping_per_cm3": [1e+18, 1e+19, 1e+20, 1e+21], "seebeck_coefficient_microvolt_per_K": {"300 K": [-509, -313, -136, -34], "600 K": [-606, -408, -219, -70], "900 K": [-662, -464, -270, -103]}, "seebeck_coefficient_with_scattering_by_density_of_states_microvolt_per_K": {"300 K": [-464, -268, -95, -10], "600 K": [-552, -355, -168, -21], "900 K": [-603, -406, -213, -40]}, "seebeck_coefficient_by_axis_microvolt_per_K": {"a": {"300 K": [-508, -312, -135, null], "600 K": [-601, -404, -214, null], "900 K": [-654, -456, -262, null]}, "b": {"300 K": [-516, -319, -142, -45], "600 K": [-617, -420, -231, -83], "900 K": [-677, -479, -285, -114]}, "c": {"300 K": [-505, -309, -132, -29], "600 K": [-600, -402, -213, -63], "900 K": [-655, -457, -264, -98]}}, "conductivity_over_relaxation_time_1e18_per_ohm_m_s": {"300 K": [0.024, 0.24, 2.3, 22], "600 K": [0.023, 0.23, 2.3, 20], "900 K": [0.021, 0.21, 2.1, 17]}, "conductivity_over_relaxation_time_by_axis_1e18_per_ohm_m_s": {"a": {"300 K": [0.025, 0.25, 2.4, 20], "600 K": [0.023, 0.23, 2.3, 18], "900 K": [0.021, 0.21, 2.0, 16]}, "b": {"300 K": [0.021, 0.21, 2.1, 24], "600 K": [0.021, 0.21, 2.1, 22], "900 K": [0.021, 0.21, 2.1, 19]}, "c": {"300 K": [0.027, 0.27, 2.5, 21], "600 K": [0.025, 0.24, 2.4, 19], "900 K": [0.022, 0.22, 2.1, 17]}}, "fermi_level_above_the_conduction_band_bottom_eV": {"300 K": [-0.09, -0.03, 0.06, 0.28], "600 K": [-0.23, -0.11, 0.02, 0.27], "900 K": [-0.4, -0.22, -0.03, 0.23]}, "conductivity_mass_in_electron_masses": {"300 K": [1.2, 1.2, 1.2, 1.3], "600 K": [1.2, 1.2, 1.3, 1.4], "900 K": [1.3, 1.3, 1.4, 1.7]}, "seebeck_mass_in_electron_masses": {"300 K": [1.1, 1.1, 1.1, 1.1], "600 K": [1.2, 1.2, 1.2, 1.2], "900 K": [1.2, 1.2, 1.2, 1.2]}, "highest_power_factor_over_relaxation_time_1e10_W_per_m_K2_s": {"300 K": null, "600 K": 13, "900 K": 21}, "doping_at_that_power_factor_per_cm3": {"300 K": null, "600 K": 4e+20, "900 K": 4e+20}, "seebeck_coefficient_at_that_power_factor_microvolt_per_K": {"300 K": null, "600 K": -130, "900 K": -156}, "with_a_coefficient_of_at_least_100_microvolt_per_K": {"highest_power_factor_over_relaxation_time_1e10_W_per_m_K2_s": {"300 K": null}, "doping_at_that_power_factor_per_cm3": {"300 K": null}, "seebeck_coefficient_at_that_power_factor_microvolt_per_K": {"300 K": null}}, "gap_of_these_bands_eV": 3.03}, "structure": {"cell": {"a": 9.936, "b": 7.739, "c": 6.9}, "sites": [["La", "4c", 0.0335, 0.25, 0.0861], ["La", "8d", 0.1624, 0.0253, 0.5995], ["Si", "4c", 0.3935, 0.25, 0.809], ["N", "4c", 0.2232, 0.25, 0.8731], ["N", "4c", 0.4925, 0.25, 0.0199], ["N", "8d", 0.0777, 0.5568, 0.1906], ["F", "4c", 0.2736, 0.25, 0.3378]], "relaxed_in": "r²SCAN", "starting_structure": "a calculated one from the Materials Project"}, "ground_state": {"method": "r²SCAN", "program": "dft", "energy_above_hull_meV_per_atom": 0, "magnetic_order": "none"}, "notes_on_the_results": {"notes": ["The bands are r²SCAN's, corrected by a fit to HSE06's own levels at 35 k-points. Near the edges the fit misses a point that is left out of it by about 7 meV, on average.", "The bands have a gap of 3.03 eV, against a gap of 2.37 eV in r²SCAN with spin–orbit coupling. HSE06 places f bands only roughly, so these results would be unreliable if the narrow f bands of La lay near a band edge, which this calculation doesn't tell.", "Within 0.3 eV of their bottom, the conduction bands have minima at Γ (one valley).", "The sums count the calculated bands' states within 1.2 eV of the band edges, with BoltzTraP2's limit on the Fermi function's argument (fd._FD_XMAX) set to 60. For the second set, our script finds the mean squared velocity at each energy in bins of 0.005 meV, on up to eight randomly shifted k-meshes.", "BoltzTraP2 interpolated the bands from 300 k-points that symmetry leaves distinct, and misses further points near the edges by about 3 meV. The crystal's lattice planes lie up to 9.9 Å apart, so each k-point near a band edge was put on a line of 12 across the zone, at right angles to those planes. As a check, the sums were repeated with lines of half as many, and with a Fourier series that is smoother from one line to the next, each time with other random shifts. That changes the given tables of Seebeck coefficients and conductivities by 5% or less, with a coefficient's size taken as at least 86 μV/K and at most 500. Any that it changes by over 5%, or doesn't give, is null, as is an axis's coefficient wherever its conductivity is. So is any mass or power factor that rests on one, or itself changes by over 10%, or whose best doping isn't settled."]}, "run_times": {"this_property": ["r²SCAN+SOC single point with band energies, 7 runs (36 atoms, 24 k-points): from 30 s (bands at 4 k-points) to 96 s (bands at 47 k-points) on 16 vCPUs (AMD EPYC), summing to 7.4 min.", "Gaussian-process model of a hybrid's correction to the bands, 3 runs: 2 to 3 s each on 4 vCPUs (Intel Xeon), summing to 7 s.", "HSE06+SOC single point with band energies, 5 runs (36 atoms, 8 k-points, bands at 6 k-points, light settings): 2.6 to 3.0 min each on 32 vCPUs (AMD EPYC), summing to 14 min.", "r²SCAN+SOC single point with band energies, 4 runs (36 atoms, 24 k-points): from 2.0 min (bands at 42 k-points) to 6.5 min (bands at 41 k-points) on 16 vCPUs (Intel Xeon), summing to 15 min.", "BoltzTraP2, band interpolation and Boltzmann transport, 3 runs (36 atoms, 26 bands): from 16 s (198 irreducible k-points) to 20 s (300 irreducible k-points) on 4 vCPUs (Intel Xeon), summing to 55 s.", "BoltzTraP2, band interpolation and search for valleys (36 atoms, 26 bands, 139 irreducible k-points): 2 s on 4 vCPUs (Intel Xeon).", "Together these used 14 vCPU-hours."]}}